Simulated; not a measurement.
{"formula": "TlAgO(SeO4)", "space_group": "C2/c", "property": "band gap", "method": {"name": "HSE06, without phonons or spin–orbit coupling, but for the values that name the coupling", "program": "dft", "known_error": "In our tests on 80 compounds of Cu or Ag, HSE06 missed the measured gap by 0.35 eV on average, and was usually too narrow."}, "notes": ["The change that spin–orbit coupling makes to the gap is from HSE06 made self-consistent with it.", "Coordinates of k are in the reciprocal axes of the conventional cell."], "structure": {"cell": {"a": 7.431, "b": 9.561, "c": 7.214, "beta": 113}, "sites": [["Tl", "4a", 0, 0, 0], ["Ag", "4e", 0, 0.3334, 0.25], ["Se", "4e", 0, 0.6666, 0.25], ["O", "4e", 0, 0.0976, 0.25], ["O", "8f", 0.1114, 0.2338, 0.6401], ["O", "8f", 0.157, 0.4373, 0.9206]], "relaxed_in": "r²SCAN", "starting_structure": "a calculated one from the Alexandria database"}, "values": {"band_gap_eV": 1.96, "gap_type": "indirect", "valence_top_at": "zone-boundary point k = (0, 1, 0)", "conduction_bottom_at": "Γ", "least_direct_gap_eV": 2.04, "least_direct_gap_at": "Γ", "band_gap_with_spin_orbit_eV": 1.91, "least_direct_gap_with_spin_orbit_eV": 1.99}, "ground_state": {"method": "r²SCAN", "program": "dft", "energy_above_hull_meV_per_atom": 9, "band_gap_eV": 0.81, "band_gap_with_spin_orbit_eV": 0.76, "magnetic_order": "none"}, "run_times": {"this_property": ["HSE06 single point with band energies, 2 runs (16 atoms): 16 s (18 k-points, bands at 2 k-points) and 33 s (84 k-points, bands at 5 k-points) on 16 vCPUs.", "HSE06+SOC single point with band energies (16 atoms, 18 k-points, bands at 2 k-points): 1.8 min on 16 vCPUs (Intel Xeon).", "Together these used 41 vCPU-minutes."]}}